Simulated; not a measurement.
{"molecule": "SeI", "what": "The cross section and rate for the ionisation of selenium monoiodide by electrons, with its polarisability, in the gas", "formula": "ISe", "about": "Each species is calculated as one molecule in vacuum, in its lowest form found. Molecules are chosen to fill series, and some have never been made.", "series": ["The ions of MI, in the gas", "The ions of SeX, in the gas", "The ions of SeIₙ, in the gas"], "method": {"structure": "The lowest form found of the neutral, a doublet, from starts that the learned potential OrbMol-v2 proposed. It was relaxed in ωB97X-D3(BJ), in PySCF.", "cross_section": "The binary-encounter-Bethe (BEB) model of Kim and Rudd (Phys. Rev. A 50, 3954), a formula with no fitted constant, on the binding and kinetic energies of Hartree–Fock orbitals from PySCF 2.15.1. Those are in def2-TZVP. The level with the largest share (91%) of the orbital that ωB97X-D3(BJ)'s ion lacks is moved to ωB97M-V's vertical ionisation energy, as is any that lies above that, and the others keep Hartree–Fock's energies, which are often too deep. The rates depend strongly on those levels, so they're rougher than the peak. It's the total over all the ions that a collision gives, but leaves out excitation followed by autoionisation. Orbitals of like energies are listed together. Atoms beyond Ne have that basis uncontracted, and SBKJC core potentials, after Huo and Kim (Chem. Phys. Lett. 319, 576). Ionisation from those cores is left out.", "on_G₀W₀'s_levels": "The same sum, on ωB97X-D3(BJ)'s orbitals in that basis, with their binding energies from PySCF's G₀W₀ (density-fitted, by analytic continuation), and with no level moved. Each estimates a band of the photoelectron spectrum, without spin–orbit coupling, though beyond about 20 eV a real band often breaks up into satellites. Levels that DFT puts deeper than 40 eV only keep DFT's energies, and are marked so. A level's make-up is Löwdin's, in the free atoms' orbitals. Each spin has levels of its own, which only roughly stand for the ion's multiplets.", "dipole_and_polarisability": "ωB97M-V without its VV10 term, in PySCF, with all electrons in x2c-TZVPPall and diffuse functions. The polarisability is the electronic part alone, from the dipole in small static fields."}, "checks_against_measurements": ["On 13 measured peak cross sections of main-group molecules (etchants, CO2 and halides of Si, Ga, Ge and Sn), BEB on Hartree–Fock's levels is off by a mean of 1.54 Å² (20.6%), and it misses the limits that were set beforehand (20% in values, 50% in their differences, and 85% of those with the right sign). Its mean signed error is -9.8%, and its largest is 3.71 Å². Its differences between related molecules are 38% off, and 10 of the 11 that are clearly not zero have the right sign. On those 13, BEB on G₀W₀'s levels is off by 22.7%, and misses the limits too. On 7 more (alcohols, oxides of nitrogen and C2H2), which are too few to judge, the two are off by 12.5% and 20.6%, or 16.1% and 19.5% with a rough value for SiMe4.", "The rates, and the cross sections away from the peak, aren't checked.", "On 240 measured photoelectron bands up to 20 eV, of 50 small closed-shell molecules with no metal (matched in order), G₀W₀ is off by a mean of 0.24 eV (1.6%) and at most 1.0 eV, which passes the limit of 3% that was set beforehand. On 58 measured first bands of closed shells, many with heavy atoms, G₀W₀ is off by a mean of 0.15 eV (1.3%) and at most 0.5 eV, which passes the limit of 3% that was set beforehand. Radicals' aren't checked.", "On 16 measured polarisabilities (of hydrides, halides, three metallocenes and OsO4), ωB97M-V is off by a mean of 0.31 Å³ (3.6%), which passes the limit of 6% that was set beforehand, as do its trends. It had no case like this one, so this counts as unchecked."], "vertical_ionisation_energy_eV": {"ωB97M-V": 8.88, "PBE0-D3(BJ)": 8.76, "r²SCAN-D4": 8.69, "B2GP-PLYP-D3(BJ)": 8.72, "CCSD(T)": 8.76}, "Hartree–Fock_orbitals_[binding_eV,kinetic_eV,electrons]": [[8.9, 15.8, 1, "moved to the ionisation energy"], [9.2, 15.9, 1], [10.1, 15.4, 1], [10.8, 12.4, 1], [11.9, 12.9, 2], [12.5, 15.0, 1], [12.9, 14.6, 2], [21.5, 12.7, 1], [23.0, 12.5, 1], [26.2, 9.5, 1], [27.3, 9.9, 1]], "BEB_cross_section_Å²": {"10 eV": 0.232, "12 eV": 1.01, "15 eV": 2.85, "20 eV": 5.29, "30 eV": 7.91, "50 eV": 9.36, "70 eV": 9.18, "100 eV": 8.37, "200 eV": 6.05, "500 eV": 3.3, "1000 eV": 1.94}, "its_peak": {"eV": 54, "Å²": 9.38}, "BEB_rate_coefficient_for_Maxwellian_electrons_m³_per_s": {"kT = 2 eV": {"value": 5.2e-16, "with_the_methods'_highest_and_lowest_ionisation_energies": [5.2e-16, 5.5e-16]}, "kT = 3 eV": {"value": 3.6e-15, "with_the_methods'_highest_and_lowest_ionisation_energies": [3.6e-15, 3.7e-15]}, "kT = 5 eV": {"value": 2e-14, "with_the_methods'_highest_and_lowest_ionisation_energies": [2e-14, 2e-14]}, "kT = 10 eV": {"value": 8.5e-14, "with_the_methods'_highest_and_lowest_ionisation_energies": [8.5e-14, 8.6e-14]}}, "on_G₀W₀'s_levels": {"G₀W₀_levels_[binding_eV,kinetic_eV,electrons,make-up]": [[8.7, 16.1, 1, "66% Se 4p, 34% I 5p"], [9.0, 16.2, 1, "62% Se 4p, 38% I 5p"], [9.7, 16.2, 1, "52% I 5p, 47% Se 4p"], [10.7, 12.5, 1, "84% I 5p"], [11.3, 12.8, 2, "64% I 5p, 35% Se 4p"], [11.9, 13.4, 1, "52% Se 4p, 47% I 5p"], [12.4, 15.1, 1, "48% I 5p, 41% Se 4p"], [12.7, 15.2, 1, "47% I 5p, 42% Se 4p"], [19.6, 13.0, 1, "55% Se 4s, 36% I 5s"], [20.4, 12.9, 1, "47% I 5s, 45% Se 4s"], [23.1, 9.7, 1, "56% I 5s, 35% Se 4s"], [23.6, 9.9, 1, "47% Se 4s, 45% I 5s"]], "BEB_cross_section_Å²": {"10 eV": 0.334, "12 eV": 1.27, "15 eV": 3.31, "20 eV": 5.85, "30 eV": 8.71, "50 eV": 10.1, "70 eV": 9.9, "100 eV": 8.98, "200 eV": 6.44, "500 eV": 3.5, "1000 eV": 2.05}, "its_peak": {"eV": 53, "Å²": 10.2}, "BEB_rate_coefficient_for_Maxwellian_electrons_m³_per_s": {"kT = 2 eV": 6.3e-16, "kT = 3 eV": 4.2e-15, "kT = 5 eV": 2.2e-14, "kT = 10 eV": 9.4e-14}, "agreement": "Its first level, at 8.70 eV, is 1% below ωB97M-V's vertical ionisation energy without its spin–orbit shift. Its peak is 8% above that on Hartree–Fock's levels, and its rate at kT = 3 eV is 17% above theirs."}, "in_ωB97M-V": {"dipole_moment_D": 0.23, "mean_polarisability_Å³": 9.43}, "atoms_in_ωB97X-D3(BJ)_Å": "Se 0.000 0.000 0.000; I -0.073 -2.251 0.898", "run_times": ["ωB97X-D3(BJ) relaxations of a neutral species, with its vibrations, and its single points in four functionals and with spin–orbit coupling, and its ions at that structure, its Hartree–Fock orbitals and its dipole in small fields, in PySCF (2 atoms): 129 s on 4 vCPUs (Intel Xeon).", "ωB97X-D3(BJ) single points of a neutral and its cation, with the neutral's Hartree–Fock orbitals and G0W0 levels, in PySCF (2 atoms): 27 s on 4 vCPUs (AMD EPYC)."]}